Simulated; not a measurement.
{"formula": "RbZn2(HPO4)(PO4)", "space_group": "P-1", "property": "point defect", "of": {"defect": "interstitial Rb"}, "method": {"name": "r²SCAN supercell at one k-point, searched from several starting structures in PBEsol, relaxed in VASP, given its energies by single points in our DFT code, corrected for its size, and set against HSE06's band edges", "program": "VASP 6.6.1 for the supercells' structures, with our DFT code for their energies, our DFT code for the band edges and the permittivity, and pydefect 0.10.1 for the correction", "known_error": "This sort of defect wasn't checked systematically, but donors' levels deeper than 0.1 eV were 0.4 eV from measured ones on average, and anion vacancies' 0.6 eV; formation energies were 0.5 eV off for Schottky and Frenkel pairs, nearly all in halides, and a like calculation of neutral oxygen vacancies was 0.8 eV off. All those tests but the oxygen vacancies' had VASP's energies for the supercells, and not our DFT code's. The cells weren't relaxed again in our DFT code, which would usually change the energies only slightly. A capture's relaxation and emission peak are more sensitive to that."}, "notes": ["Charges from +1 to −1 were calculated, in a supercell of 84 atoms whose images lie 11.4 Å apart. There, at one mean-value k-point, away from Γ, VASP relaxed six defect structures with PBEsol, and then, with r²SCAN, the best at each charge that the defect held. A relaxation stops, often at its first step in the second functional, once it is predicted to gain under 4 meV more in the first or 8 meV in the second, and that gain is counted. One that runs out of steps may have up to 50 meV left. The size correction (after Kumagai and Oba) uses a static permittivity of 5.0 to 5.9 by axis.", "Only its likeliest places were calculated, so a lower one may have been missed. Only the nearest neighbours are listed, so longer bonds may be left out. HSE06 often makes so wide a gap too narrow, by a few tenths of an eV or, in the widest, by over 2 eV, so levels may lie further from one edge or both than is given, and one just inside the true gap may be missed. The edges' error also passes into the formation energies of charged states, and of those with a shallow or localised carrier.", "The remaining notes are on the crystal's structure and ground state.", "The gap in r²SCAN is typically 20 to 30% too narrow, by our tests."], "caution": "Some of these results are doubtful; see the notes after them.", "structure": {"cell": {"a": 5.237, "b": 8.87, "c": 9.76, "alpha": 75.36, "beta": 77.3, "gamma": 73.74}, "sites": [["Rb", "2i", 0.2079, 0.2064, 0.3213], ["Zn", "2i", 0.1144, 0.1166, 0.7734], ["Zn", "2i", 0.3094, 0.3887, 0.8883], ["H", "2i", 0.44, 0.5797, 0.5963], ["P", "2i", 0.17, 0.7443, 0.9506], ["P", "2i", 0.3876, 0.7471, 0.3862], ["O", "2i", 0.0282, 0.2686, 0.9021], ["O", "2i", 0.0706, 0.9046, 0.8528], ["O", "2i", 0.0849, 0.7971, 0.3863], ["O", "2i", 0.1475, 0.6116, 0.8823], ["O", "2i", 0.4285, 0.6951, 0.5493], ["O", "2i", 0.4557, 0.7265, 0.9757], ["O", "2i", 0.4732, 0.3983, 0.6844], ["O", "2i", 0.4834, 0.1119, 0.6801]], "relaxed_in": "r²SCAN", "starting_structure": "a measured one from the Crystallography Open Database"}, "values": {"host_band_gap_eV": 5.96, "stable_charges": [1, 0], "further_charges_may_be_stable": true, "transition_levels": [{"charges": "+1/0", "above_valence_band_eV": 4.84, "below_conduction_band_eV": 1.11, "kind": "electron localised at the defect"}], "formation_energy_with_fermi_level_at_valence_band_top_eV": {"+1": -1.77, "0": 3.07}, "formation_energy_with_fermi_level_in_mid_gap_eV": 1.21, "growth_for_these_energies": {"favours_the_defect": "most", "chemical_potentials_from_elements_at_0_K_eV": {"Rb": -3.1}, "in_equilibrium_with": ["H₂ gas at 1000 K and 1 bar", "solid RbZnPO₄ from the Materials Project"]}, "opposite_growth": {"chemical_potentials_from_elements_at_0_K_eV": {"Rb": -3.8}, "in_equilibrium_with": ["O₂ gas at 1000 K and 1 bar", "solid Zn₂P₂O₇ from the Materials Project", "solid ZnHPO₄·H₂O from the Materials Project"], "adds_to_formation_energy_eV": 0.69}, "unpaired_electrons": {"+1": 0, "0": 1}, "capture_of_a_carrier": {"charge_before": 0, "captures": "hole", "zero_phonon_line_eV": 4.84, "relaxation_energy_eV": 2.88, "mean_phonon_energy_meV": 38, "huang_rhys_factor": null, "classical_barrier_to_nonradiative_capture_eV": 0.33, "emission_peak_if_radiative_eV": 1.96, "emission_width_at_300_K_eV": 0.99}}, "ground_state": {"method": "r²SCAN", "program": "our DFT code", "energy_above_hull_meV_per_atom": 0, "magnetic_order": "none"}, "notes_on_the_results": {"notes": ["Aligned by the mean electrostatic potential, HSE06's valence-band top lies 0.91 eV below r²SCAN's, and its conduction-band bottom 0.40 eV above r²SCAN's, whose gap is 4.65 eV with the supercell's settings. Unless it is said below, a deep level stays put while those edges move, so its depth changes by that edge's shift.", "The formation energies and levels are from single points in our DFT code with r²SCAN, at the same k-point, on the structures that VASP relaxed: the perfect cell's and the defect's at a charge of +1, and also as the trapped electron distorts it. The elements' energies are our DFT code's too, as the chemical potentials are. The structures, the spins, the orbitals that decide which states count and the relaxation that follows a capture are VASP's. So are r²SCAN's own gap and band edges above, and the energy by which the perfect crystal traps a carrier, which therefore compares only roughly with the energies here.", "At the level (+1/0) the electron is localised on a single Zn (one with 4 O neighbours). Its energy is taken from the orbital that it fills, in the distorted cell with that orbital empty, since r²SCAN would spread it out, and moves with the conduction-band bottom from r²SCAN to HSE06. It isn't known whether the defect can turn negative, since no starting structure put a second electron into the first one's distortion.", "At a charge of +1, it has 9 O at 2.81 to 3.34 Å, 4 H at 2.88 to 3.07 Å and 2 P at 3.32 Å. At a charge of 0 the defect has the localised electron. 51% of its orbital is on one Zn, with 26% in all on three O nearby. The Zn's 4 bonds to O, of 1.88 to 1.97 Å, lengthen by between 0.08 and 2.21 Å. The Zn moves 1.63 Å relative to those neighbours.", "From its element at 0 K, whatever else that would form, it costs 3.10 eV less.", "At a charge of 0 the defect can capture a hole from the valence-band top, which frees 4.84 eV. The atoms then move, by 17.1 amu^½ Å in mass-weighted distance, and give 2.88 eV to phonons, so the emission peaks at 1.96 eV. Of that relaxation, 0.39 eV is the correction for the cell's size, mostly for the ions' polarisation beyond it. The motion and its forces are only those within the cell. By the forces that set off that motion, the phonons' mean energy is 38 meV, and so the Huang–Rhys factor is 76. That makes the band 0.78 eV wide at half its height in the cold, and 0.99 eV at 300 K. The two states' parabolas cross 0.33 eV up, which is the classical barrier to capture without light. Any error in HSE06's gap passes into these energies. Stiff modes rule the phonons' mean energy, and far softer ones the atoms' motion, so that Huang–Rhys factor can't be trusted. The hole is taken from its band's edge, though by this method it first traps itself in this crystal, by 0.84 eV, which would lower the zero-phonon line by as much. In our tests in GaN, this method's emission peaks were 0.15 to 0.9 eV too low.", "By this method an electron also traps itself in the perfect crystal, by 0.25 eV, so no more than the rest of its depth binds it to the defect.", "H₂ and O₂ are taken as no richer than at 1000 K and 1 bar, and all else is at 0 K. With the Fermi level less than 1.77 eV above the valence-band top its energy is below zero, so it would form until it had pushed the Fermi level back."]}, "run_times": {"this_property": ["Our DFT code, r²SCAN single point (28 atoms, 24 k-points): 17 s on 4 vCPUs (AMD EPYC).", "Our DFT code, HSE06 single point with band energies (28 atoms, 18 k-points, bands at 1 k-point): 3.2 min on 16 vCPUs (AMD EPYC).", "Our DFT code, r²SCAN single point with band energies (28 atoms, 56 k-points, bands at 4 k-points): 9 s on 16 vCPUs (AMD EPYC).", "Our DFT code, r²SCAN DFPT Γ-point phonons, permittivity and Born charges with their ground state (28 atoms, 24 k-points, further k-points of its own for the field's response): 86 s on 16 vCPUs (AMD EPYC).", "pydefect, finite-size charge corrections, 15 runs: 2 to 5 s each on 4 vCPUs (AMD EPYC), summing to 46 s.", "Our DFT code, r²SCAN single point, 3 runs (1 k-point): from 34 s (84 atoms) to 45 s (85 atoms, charged cell) on 4 vCPUs (Intel Xeon), summing to 2.0 min.", "Our DFT code, r²SCAN single point with band energies (28 atoms, 56 k-points, bands at 13 k-points): 66 s on 4 vCPUs (Intel Xeon).", "Its runs, timed or not, include those on the perfect crystal, and any on an element, but not those behind its hull of competing phases."]}}